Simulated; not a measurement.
{"formula": "ZnGa2Se2S2", "space_group": "C2", "property": "lattice thermal conductivity", "of": {"temperature_K": 300}, "method": {"name": "the phonons' Boltzmann equation with three-phonon, four-phonon and isotope scattering, and wave-like tunnelling between branches, on forces from r²SCAN", "program": "The DFT code, phono3py 4.13 and FourPhonon 1.3, with our own scripts for the force constants", "known_error": "In our test of r²SCAN near 300 K on 44 crystals that are bonded in three dimensions, it lay typically 13% above single crystals' measured values and 50% above polycrystals', and one in ten was off by a factor of 2."}, "notes": ["Se and S are ordered here on sites with like surroundings, over which a real sample may mix them at random. The conductivity is the ordered model's. Scattering by disorder is left out, so the disordered alloy's may be several times lower, above all where it mixes unlike masses.", "The conductivity is a mean over directions, for the perfect lattice as it is at 0 K, whether or not that survives to this temperature.", "The force constants were fitted to the forces in 206 randomly displaced supercells, with Born charges found by perturbation theory with r²SCAN.", "The strongest bonds set the cubic forces' share, which says little of a loosely held atom.", "The carriers' medians are weighted by the heat that each mode carries, and that of the free path needn't be the product of the other two. These medians follow whichever modes still carry the heat, so more scattering can raise them.", "Branches are counted from the lowest at each wavevector.", "The phonons' mesh has 1,638 wavevectors, and a listed mode's share of the heat is that of all its equivalent wavevectors together. The modes nearest Γ also stand for the longer waves that the mesh misses, so their shares, and those of the lowest frequencies, depend on the mesh.", "Tunnelling between branches is in the conductivity, and is left out of the shares of the heat and of the medians.", "The grains' walls are taken to scatter every phonon. The values by axis within one grain include tunnelling.", "An element's sites are numbered in the order in which the structure lists them.", "Wavevectors q are in the reciprocal axes of the conventional cell.", "The remaining notes are on the crystal's structure and ground state.", "The gap in r²SCAN is typically 20 to 30% too narrow, by our tests."], "structure": {"cell": {"a": 7.623, "b": 10.638, "c": 5.431, "beta": 134.11}, "sites": [["Zn", "2a", 0, 0, 0], ["Ga", "2a", 0, 0.4975, 0], ["Ga", "2b", 0, 0.7401, 0.5], ["Se", "4c", 0.2324, 0.3619, 0.4951], ["S", "4c", 0.2434, 0.6241, -0.0026]], "relaxed_in": "r²SCAN", "starting_structure": "a calculated one from the Open Quantum Materials Database"}, "values": {"conductivity_W_per_m_K": 11, "conductivity_by_axis_W_per_m_K": {"a": 9.1, "b": 13, "c": 9.3}, "principal_conductivities_W_per_m_K": [9.0, 10, 13], "isotopically_pure_conductivity_W_per_m_K": 11, "conductivity_in_100_nm_grains_W_per_m_K": 4.8, "conductivity_by_axis_within_one_100_nm_grain_W_per_m_K": {"a": 4.3, "b": 5.5, "c": 4.3}, "frequency_below_which_heat_is_carried_in_100_nm_grains_cm-1": {"50%": 56, "90%": 105}, "percent_of_heat_by_the_lowest_three_branches_in_100_nm_grains": 81, "lattice_thermal_diffusivity_mm2_per_s": 6.3, "isochoric_heat_capacity_MJ_per_m3_K": 1.68, "heat_carriers": {"median_free_path_nm": 140, "median_speed_km_per_s": 2.4, "median_lifetime_ps": 51, "percent_of_heat_capacity_that_carries_half_the_heat": 1.1}, "frequency_below_which_heat_is_carried_cm-1": {"50%": 45, "90%": 78}, "percent_of_heat_by_frequency_cm-1": {"0 to 20": 15, "20 to 40": 30, "40 to 60": 31, "60 to 80": 15, "80 to 100": 4, "100 to 120": 2, "over 120": 3}, "percent_of_heat_by_branch": {"1": 36, "2": 28, "3": 26, "4": 2, "5": 1, "6": 1, "7 to 21": 5}, "modes_that_carry_the_most_heat": [{"branch": 3, "at": "q = (0, 1/7, 0)", "equivalent_wavevectors": 2, "frequency_cm-1": 18, "speed_km_per_s": 4.1, "lifetime_ps": 340, "percent_of_heat": 2.5}, {"branch": 1, "at": "q = (1/9, 0, −1/13)", "equivalent_wavevectors": 2, "frequency_cm-1": 12, "speed_km_per_s": 2.7, "lifetime_ps": 450, "percent_of_heat": 1.7}, {"branch": 3, "at": "q = (1/9, 1/7, −1/13)", "equivalent_wavevectors": 4, "frequency_cm-1": 32, "speed_km_per_s": 4.6, "lifetime_ps": 71, "percent_of_heat": 1.4}, {"branch": 3, "at": "q = (0, 0, 1/13)", "equivalent_wavevectors": 2, "frequency_cm-1": 27, "speed_km_per_s": 4.0, "lifetime_ps": 130, "percent_of_heat": 1.4}, {"branch": 1, "at": "q = (0, 1/7, 0)", "equivalent_wavevectors": 2, "frequency_cm-1": 12, "speed_km_per_s": 3.0, "lifetime_ps": 320, "percent_of_heat": 1.3}, {"branch": 2, "at": "q = (0, 1/7, 0)", "equivalent_wavevectors": 2, "frequency_cm-1": 15, "speed_km_per_s": 3.0, "lifetime_ps": 300, "percent_of_heat": 1.2}, {"branch": 1, "at": "q = (1/9, 1/7, 0)", "equivalent_wavevectors": 4, "frequency_cm-1": 17, "speed_km_per_s": 2.3, "lifetime_ps": 220, "percent_of_heat": 1.2}, {"branch": 2, "at": "q = (0, 1/7, 1/13)", "equivalent_wavevectors": 4, "frequency_cm-1": 18, "speed_km_per_s": 2.4, "lifetime_ps": 210, "percent_of_heat": 1.2}], "heat_capacity_weighted_anharmonic_linewidth_percent_of_frequency": 1.0, "cubic_forces_at_classical_thermal_displacements_percent_of_harmonic": 17, "four_phonon_percent_of_heat_carrying_phonons_scattering": 7, "tunnelling_percent_of_conductivity": 1}, "ground_state": {"method": "r²SCAN", "program": "dft", "energy_above_hull_meV_per_atom": 6, "magnetic_order": "none"}, "notes_on_the_results": {"notes": ["The direction of the lowest principal value lies 14° from a.", "The conductivity would be 7% higher without four-phonon scattering, and unchanged in the relaxation-time approximation.", "Our own correction for the longest sound waves, which phono3py's mesh samples poorly, gives 10% of the conductivity.", "By the fitted force constants, the lowest optical mode at Γ is 88 cm⁻¹, with 42% of its kinetic energy on Se, 33% on Zn and 17% on Ga (11% on Ga1); and the lowest mode of the waves that double the cell, at q = (0, 0, 1/2), is 53 cm⁻¹, with 43% of its kinetic energy on Se, 34% on Ga (22% on Ga2 and 12% on Ga1) and 17% on Zn. A mode can be low because its atoms are heavy, so these shares needn't show which atom is held most loosely.", "A separate calculation of its harmonic spectrum, by frozen waves, found no imaginary mode at its own wavevectors."]}, "run_times": {"this_property": ["Drawing of randomly displaced supercells: 1 s on 4 vCPUs (Intel Xeon).", "r²SCAN single point, 54 runs: from 8 s (21 atoms, 32 k-points) to 18 s (35 atoms, 24 k-points) on 16 vCPUs (AMD EPYC), summing to 9.8 min.", "r²SCAN single point, 156 runs: from 13 s (21 atoms, 12 k-points) to 31 s (35 atoms, 9 k-points) on 4 vCPUs (AMD EPYC), summing to 56 min.", "r²SCAN DFPT permittivity and Born charges with their ground state (7 atoms, 96 k-points, further k-points of its own for the field's response): 28 s on 16 vCPUs (AMD EPYC).", "phono3py and FourPhonon, phonon Boltzmann transport with three-phonon scattering and randomly sampled four-phonon processes, after a fit of force constants to given forces (7 atoms, 1,638 three-phonon q-points): 6.2 min on 16 vCPUs (AMD EPYC).", "Together these used 8.1 vCPU-hours."]}}